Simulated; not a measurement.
{"formula": "Cs2ScBr5", "space_group": "I4mm", "property": "spin–orbit splittings at the band edges", "method": {"name": "r²SCAN with spin–orbit coupling", "program": "dft", "known_error": "In our tests on 11 semiconductors with no atom heavier than tellurium, r²SCAN's split-off energies were typically 5% under the measured ones (in Carrier and Wei, arXiv:cond-mat/0403409), while its gaps are usually too narrow, and its spin splittings have had only one test against measurement (Sakano et al., arXiv:1205.3005)."}, "notes": ["The bands, and so the gap, were made self-consistent with spin–orbit coupling, with no atom moved.", "Coordinates of k are in the reciprocal axes of the conventional cell.", "The remaining notes are on the crystal's structure and ground state.", "The gap of a halide in r²SCAN+rVV10 is typically 25 to 35% too narrow, by our tests."], "caution": "The crystal's structure or ground state is in some doubt; see the notes after the results.", "structure": {"cell": {"a": 7.965, "c": 9.982}, "sites": [["Cs", "4b", 0, 0.5, 0], ["Sc", "2a", 0, 0, 0.2071], ["Br", "2a", 0, 0, 0.9606], ["Br", "8c", 0.2278, 0.2278, 0.2556]], "relaxed_in": "r²SCAN+rVV10", "starting_structure": "a calculated one from the Alexandria database"}, "values": {"r²SCAN_gap_without_the_coupling_eV": 3.86, "r²SCAN_gap_with_the_coupling_eV": 3.8, "valence_top_at": "Γ", "conduction_bottom_at": "zone-boundary point k = (0, 0, 1)", "valence_spin_splitting_meV": 0, "valence_spin_splitting_coefficient_α_eV_Å": 0.07, "conduction_spin_splitting_meV": 0, "conduction_spin_splitting_coefficient_α_eV_Å": "under 0.05"}, "ground_state": {"method": "r²SCAN+rVV10", "program": "dft", "energy_above_hull_meV_per_atom": 65, "magnetic_order": "none"}, "notes_on_the_results": {"notes": ["Without the coupling, the valence edge at Γ has three levels within 91 meV. With it, the second pair of levels there lies 18 meV lower than the first, and the third 275 meV lower. The closest fit to one threefold level has a split-off energy of 257 meV. That doesn't count as a value, since the fit misses one of the levels by 25 meV.", "Without the coupling, the conduction edge isn't a threefold level that lies clear of the other bands, so it gets no split-off energy.", "Spins at the valence edge: the band's two branches lie within 1 meV of each other. Near Γ they part by 2αk, with a linear coefficient α of 0.07 eV Å across [0 0 1] and next to nothing along it. The spins circle round the point at right angles to k, in Rashba's pattern. Their component along any one axis makes up at most 50% of their squared length, with each direction of k weighted by its splitting squared. Rashba's pattern makes up 100% of the spins' squared length, with the same weights.", "Spins at the conduction edge: the band's two branches lie within 1 meV of each other. Near the zone-boundary point k = (0, 0, 1) they have no splitting that is linear in k, or one with a coefficient under 0.05 eV Å. The fit gives about 0.024, which is too small to be resolved here.", "The remaining notes are on the crystal's structure and ground state.", "Another structure of this formula, one from Alexandria in space group P4/mmm, lies 29 meV per atom below the crystal."]}, "run_times": {"this_property": ["r²SCAN single point, 2 runs (8 atoms): 8 s (3×3×3 k-mesh) and 17 s (5×5×5 k-mesh) on 4 vCPUs (Intel Xeon).", "r²SCAN single point with band energies, 2 runs (8 atoms, 3×3×3 k-mesh): 8 s (bands at 6 k-points) and 16 s (bands at 38 k-points) on 4 vCPUs (Intel Xeon).", "r²SCAN+SOC single point with band energies (8 atoms, 3×3×3 k-mesh, with a search for the band edges over many further k-points): 23 s on 16 vCPUs (Intel Xeon).", "Together these used 9.4 vCPU-minutes."]}}